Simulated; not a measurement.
{"series": "Knocking Cl, kicked with any ligands of its own, off bare NiAl(110), along the normal, after a modification (added Cl)", "what_changes": "the coverage, and with it the site", "about": "These values are gathered from the members' own records, and the series may have further members that aren't given here. A pair of members is compared in the methods that have both. The methods disagree on it if two put it in opposite orders, each by more than any stated margin, and it's otherwise too close to tell if one is within that margin. Signs are counted likewise. A percentage is null where the mean size is within the margin. Agreement between methods doesn't show that they're right.", "quantities": [{"quantity": "the least kick that takes it off, in eV", "methods_and_checks": ["Molecular dynamics in r²SCAN in VASP, on few k-points, with each threshold found to within 3%. Where surfaces are compared, each has one site, chosen for its few bonds to the host, and beside a foreign atom if any is. It needn't be the easiest site. A group's atoms all get the same velocity, and the threshold for a recoil of just one of them could be quite different. A sample was searched again in other functionals. Three thresholds in r²SCAN were checked against electron-beam damage. A threshold's largest part is the energy to free an atom, which was checked by 24 elements' cohesive energies, without zero-point or spin–orbit terms. In r²SCAN those are a mean of 0.36 eV (6%) off, and the differences between elements 0.51 eV (25%), of which 94% have the right sign. The three thresholds meet the marks that were set beforehand, and those differences miss theirs, of 20%. Neither check has a surface of this sort, so it's unchecked."], "members": [{"member": "4 in the cell, or 4.3 per nm²: Cl from atom 67, with 2 bonds to Al and Ni", "note": "Its own record lists doubts.", "r²SCAN": 3.85}, {"member": "8 in the cell, or 8.7 per nm²: Cl from atom 64, with 3 bonds to Al and Ni", "note": "Its own record lists doubts.", "r²SCAN": 3.74}, {"member": "12 in the cell, or 13.0 per nm²: Cl from atom 73, with 1 bond to Al", "note": "Cl, with AlCl₃ behind it, leaves. Its own record lists doubts.", "r²SCAN": 6.07}, {"member": "16 in the cell, or 17.3 per nm²: Cl from atom 72, with 1 bond to Al", "note": "The search was stopped unfinished, for want of computing time. A kick of 6.56 eV took the Cl off, as Cl₃Al. The threshold may be much lower. Its own record lists doubts."}]}, {"quantity": "the frozen removal energy, in eV", "methods_and_checks": ["In VASP, on few k-points. The energy to take the kicked atoms far away with every atom frozen, theirs and the slab's, as single points on the r²SCAN structure. The slab and the free atoms are each neutral, and each the lowest that a few starting spins led to. The other methods start from r²SCAN's electronic states, and only rVV10 has long-range dispersion. Nothing relaxes, so it's more than a desorption energy. It can't be measured."], "members": [{"member": "4 in the cell, or 4.3 per nm²: Cl from atom 67, with 2 bonds to Al and Ni", "note": "Its own record lists doubts.", "r²SCAN": 3.45, "r²SCAN+rVV10": 3.6, "PBEsol": 3.7, "RPBE": 3.02}, {"member": "8 in the cell, or 8.7 per nm²: Cl from atom 64, with 3 bonds to Al and Ni", "note": "Its own record lists doubts.", "r²SCAN": 3.59, "r²SCAN+rVV10": 3.78, "PBEsol": 3.83, "RPBE": 3.03}, {"member": "12 in the cell, or 13.0 per nm²: Cl from atom 73, with 1 bond to Al", "note": "Its own record lists doubts.", "r²SCAN": 4.82, "r²SCAN+rVV10": 4.9, "PBEsol": 4.89, "RPBE": 4.44}, {"member": "16 in the cell, or 17.3 per nm²: Cl from atom 72, with 1 bond to Al", "note": "Its own record lists doubts.", "r²SCAN": 4.73, "r²SCAN+rVV10": 4.75, "PBEsol": 4.9, "RPBE": 4.46}], "agreement": {"margin": 0.1, "all methods": {"on_each_member's_sign": {"agree": 4, "disagree": 0}, "on_each_pair's_order": {"agree": 4, "disagree": 0, "too_close_to_tell": 2}}, "r²SCAN+rVV10 against r²SCAN": {"on_each_member's_sign": {"agree": 4, "disagree": 0}, "on_each_pair's_order": {"agree": 5, "disagree": 0, "too_close_to_tell": 1}, "mean_difference": 0.11, "mean_absolute_difference_as_percent_of_the_mean_size": 2.7, "mean_absolute_difference_in_changes_between_members_as_percent_of_their_mean_size": 11.0}, "PBEsol against r²SCAN": {"on_each_member's_sign": {"agree": 4, "disagree": 0}, "on_each_pair's_order": {"agree": 5, "disagree": 0, "too_close_to_tell": 1}, "mean_difference": 0.182, "mean_absolute_difference_as_percent_of_the_mean_size": 4.4, "mean_absolute_difference_in_changes_between_members_as_percent_of_their_mean_size": 11.6}, "RPBE against r²SCAN": {"on_each_member's_sign": {"agree": 4, "disagree": 0}, "on_each_pair's_order": {"agree": 4, "disagree": 0, "too_close_to_tell": 2}, "mean_difference": -0.41, "mean_absolute_difference_as_percent_of_the_mean_size": 9.9, "mean_absolute_difference_in_changes_between_members_as_percent_of_their_mean_size": 17.5}}}]}